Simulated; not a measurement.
{"formula": "Rh3Te2", "space_group": "P2_1/m", "property": "plasma frequency and Fermi velocity", "method": {"name": "r²SCAN", "program": "The DFT code and BoltzTraP2 26.3.1", "known_error": "In our tests on 28 metals, its plasma frequencies missed the measured ones by 13% in the median and were mostly too high, most of all in the magnets Fe and FeSn, at 1.7 and 2.6 times the measured."}, "notes": ["BoltzTraP2 interpolated the bands from 774 irreducible k-points. The sums over the Fermi surface are at 300 K, without spin–orbit coupling. The plasma frequency is Drude's, unscreened. All electrons are taken to have one mean free path λ, which isn't calculated. Correlations that make electrons heavier are left out."], "structure": {"cell": {"a": 6.401, "b": 3.951, "c": 7.974, "beta": 95.45}, "sites": [["Rh", "2e", 0.0026, 0.25, 0.1264], ["Rh", "2e", 0.345, 0.25, 0.9005], ["Rh", "2e", 0.9959, 0.25, 0.627], ["Te", "2e", 0.7322, 0.25, 0.8602], ["Te", "2e", 0.7341, 0.25, 0.3561]], "relaxed_in": "r²SCAN", "starting_structure": "a calculated one from the Alexandria database"}, "values": {"plasma_frequency_eV": 2.56, "rms_fermi_velocity_1e5_m_per_s": 3.7, "resistivity_times_mean_free_path_1e-16_ohm_m2": 28.5, "lowest_plasma_frequency_eV": 1.53, "highest_plasma_frequency_eV": 3.04, "resistivity_times_mean_free_path_along_best_axis_1e-16_ohm_m2": 20.7, "resistivity_times_mean_free_path_along_worst_axis_1e-16_ohm_m2": 76.2}, "ground_state": {"method": "r²SCAN", "program": "dft", "energy_above_hull_meV_per_atom": 9, "magnetic_order": "none"}, "notes_on_the_results": {"notes": ["The plasma frequency is 3.04 eV along b, 2.85 at 4° from [10−1] and 1.53 at 8° from [101], with a root mean square of 2.56. On their own k-mesh, these sums have 0.37 states per eV and atom at the Fermi level.", "The resistivity times λ is 20.7 × 10⁻¹⁶ Ω m² along b, 22.8 at 4° from [10−1] and 76.2 at 8° from [101], with a harmonic mean of 28.5."]}, "run_times": {"this_property": ["r²SCAN single point with band energies, 5 runs (10 atoms, 210 k-points): from 11 s (bands at 109 k-points) to 27 s (bands at 320 k-points) on 16 vCPUs (AMD EPYC), summing to 1.7 min.", "BoltzTraP2, band interpolation and Boltzmann transport, 3 runs (10 atoms, 6 bands): from 4 s (109 irreducible k-points) to 6 s (774 irreducible k-points) on 4 vCPUs (AMD EPYC), summing to 15 s.", "Together these used 28 vCPU-minutes."]}}